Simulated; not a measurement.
{"formula": "CoGeOS", "space_group": "P2_1/m", "property": "band gap and magnetic moments under pressure", "method": {"name": "r²SCAN+rVV10, from cells of slightly less and more volume with the shape and atoms relaxed, at 0 K", "program": "dft", "known_error": "In our tests of r²SCAN on nine mostly stiff crystals without moments, the gap's dE/d ln V was on average 1.0 eV from the measured one and its dE/dP 7 meV per GPa, though a soft crystal's error per GPa can be many times that, and those tests say nothing of a magnet's slopes."}, "notes": ["Its molecules, chains or layers are only weakly bound to one another, so the modulus, and any slope per GPa, is rough.", "The remaining notes are on the crystal's structure and ground state.", "Without a U, the gap in r²SCAN+rVV10 of a compound with moments on an open d shell can be several times too narrow.", "r²SCAN+rVV10 can choose the wrong magnetic order, or give one to a crystal that really has none."], "caution": "Some of these results are doubtful; see the notes after them.", "structure": {"cell": {"a": 3.462, "b": 3.342, "c": 11.817, "beta": 92.03}, "sites": [["Co", "2e", 0.2149, 0.25, 0.0698], ["Ge", "2e", 0.7612, 0.25, 0.5921], ["O", "2e", 0.2504, 0.25, 0.5035], ["S", "2e", 0.2606, 0.25, 0.8815]], "relaxed_in": "r²SCAN+rVV10", "starting_structure": "a calculated one from the Open Quantum Materials Database"}, "values": {"gap_slope_with_pressure_meV_per_GPa": -48.7, "gap_slope_with_log_volume_eV": 1.05, "least_direct_gap_slope_with_log_volume_eV": 0.25, "log_moment_slope_with_log_volume": 0.11, "hydrostatic_bulk_modulus_GPa": 21.6}, "ground_state": {"method": "r²SCAN+rVV10", "program": "dft", "energy_above_hull_meV_per_atom": 370, "band_gap_eV": 0.5, "magnetic_order": "antiferromagnetic"}, "notes_on_the_results": {"notes": ["With 2% less and more volume (steps of 0.02 in ln V), and the shape and atoms relaxed, in the same magnetic order, the pressure changes by +0.48 and −0.39 GPa, which is a bulk modulus of 21.6 GPa. Each 1% of volume changes a by −0.07%, b by 0.23% and c by 0.84%, and the angles too.", "The r²SCAN+rVV10 gap changes by −20 meV when squeezed and by +22 meV when stretched, so dE/d ln V is 1.05 eV and dE/dP is −48.7 meV per GPa.", "The least direct gap changes by −4 meV when squeezed and by +5 meV when stretched, so its dE/d ln V is 0.25 eV and its dE/dP is −11.4 meV per GPa.", "The integral of the spin density's size, which is 0.63 μB per atom, changes by −0.22% when squeezed and by +0.22% when stretched, so d ln m/d ln V is 0.11.", "In this method a strain lowers the structure's energy, so it is mechanically unstable, and these results are for it with its symmetry kept.", "A slope of under 1 eV in the volume is within the method's error, so even its sign is unsure.", "The remaining notes are on the crystal's structure and ground state.", "The crystal's relaxation began in space group P4/nmm with 8 atoms in the primitive cell, and didn't keep that symmetry."]}, "run_times": {"this_property": ["r²SCAN+rVV10 relaxation in a fixed cell, 9 runs (16 atoms, 144 k-points, spin-polarised): from 19 s (1 step) to 61 s (5 steps) on 16 vCPUs (AMD EPYC), summing to 5.8 min.", "r²SCAN+rVV10 single point with band energies, 3 runs (16 atoms, 144 k-points, spin-polarised): from 19 s (bands at 46 k-points) to 29 s (bands at 62 k-points) on 16 vCPUs (AMD EPYC), summing to 74 s.", "Together these used 1.9 vCPU-hours."]}}